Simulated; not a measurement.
{"formula": "Ta3Sb(PO4)6", "space_group": "R3", "property": "electric field gradients and quadrupole couplings", "method": {"name": "r²SCAN", "program": "dft", "known_error": "In our tests on 74 crystals, 83 quadrupole couplings of various elements lay typically 10% from the measured ones, and within 25% four times in five, though small ones can be far off."}, "notes": ["The gradients are for atoms at rest. Vzz is the tensor's principal value of largest size. A coupling is the size of eQVzz/h, for the isotope's tabulated quadrupole moment Q (Stone, IAEA, INDC(NDS)-0833, 2021). A site's number counts its element's sites in the structure's order.", "Spin–orbit coupling is left out, which can move the gradients at and beside Ta and Sb. In our tests it moved some heavy elements' by next to nothing, and Bi's in Bi₂Se₃ by over half.", "The remaining notes are on the crystal's structure and ground state.", "The gap in r²SCAN is typically 20 to 30% too narrow, by our tests."], "values": {"sites": {"Ta1": {"Vzz_1e21_V_per_m2": 4.4, "asymmetry": 0.0, "isotope": "181Ta", "quadrupole_coupling_size_MHz": 337, "highest_NQR_line_MHz": 72.3}, "Ta2": {"Vzz_1e21_V_per_m2": 6.67, "asymmetry": 0.0, "isotope": "181Ta", "quadrupole_coupling_size_MHz": 511, "highest_NQR_line_MHz": 110}, "Ta3": {"Vzz_1e21_V_per_m2": -2.21, "asymmetry": 0.0, "isotope": "181Ta", "quadrupole_coupling_size_MHz": 169, "highest_NQR_line_MHz": 36.3}, "Sb": {"Vzz_1e21_V_per_m2": -2.78, "asymmetry": 0.0, "Vzz_axis": "along c", "isotope": "121Sb", "quadrupole_coupling_size_MHz": 36.5, "highest_NQR_line_MHz": 11.0}, "P1": {"Vzz_1e21_V_per_m2": -2.6, "asymmetry": 0.26}, "P2": {"Vzz_1e21_V_per_m2": -3.58, "asymmetry": 0.25}, "O1": {"Vzz_1e21_V_per_m2": 10.3, "asymmetry": 0.05, "isotope": "17O", "quadrupole_coupling_size_MHz": 6.39, "highest_NQR_line_MHz": 1.92}, "O2": {"Vzz_1e21_V_per_m2": 9.91, "asymmetry": 0.17, "isotope": "17O", "quadrupole_coupling_size_MHz": 6.13, "highest_NQR_line_MHz": 1.83}, "O3": {"Vzz_1e21_V_per_m2": 9.91, "asymmetry": 0.13, "isotope": "17O", "quadrupole_coupling_size_MHz": 6.14, "highest_NQR_line_MHz": 1.83}, "O4": {"Vzz_1e21_V_per_m2": 8.84, "asymmetry": 0.24, "isotope": "17O", "quadrupole_coupling_size_MHz": 5.47, "highest_NQR_line_MHz": 1.62}, "O5": {"Vzz_1e21_V_per_m2": 9.77, "asymmetry": 0.04, "isotope": "17O", "quadrupole_coupling_size_MHz": 6.05, "highest_NQR_line_MHz": 1.81}, "O6": {"Vzz_1e21_V_per_m2": 9.6, "asymmetry": 0.06, "isotope": "17O", "quadrupole_coupling_size_MHz": 5.94, "highest_NQR_line_MHz": 1.78}, "O7": {"Vzz_1e21_V_per_m2": 10.1, "asymmetry": 0.19, "isotope": "17O", "quadrupole_coupling_size_MHz": 6.28, "highest_NQR_line_MHz": 1.87}, "O8": {"Vzz_1e21_V_per_m2": 9.95, "asymmetry": 0.02, "isotope": "17O", "quadrupole_coupling_size_MHz": 6.16, "highest_NQR_line_MHz": 1.85}}}, "structure": {"cell": {"a": 8.726, "c": 22.379}, "sites": [["Ta", "3a", 0, 0, 0], ["Ta", "3a", 0, 0, 0.2175], ["Ta", "3a", 0, 0, 0.4986], ["Sb", "3a", 0, 0, 0.7191], ["P", "9b", 0.0006, 0.7153, 0.6074], ["P", "9b", 0.0235, 0.2802, 0.1077], ["O", "9b", 0.0204, 0.8249, 0.5507], ["O", "9b", 0.0458, 0.1951, 0.1646], ["O", "9b", 0.0753, 0.2074, 0.0529], ["O", "9b", 0.075, 0.494, 0.4365], ["O", "9b", 0.1501, 0.6848, 0.9294], ["O", "9b", 0.164, 0.4785, 0.1138], ["O", "9b", 0.1738, 0.7316, 0.3259], ["O", "9b", 0.1825, 0.729, 0.619]], "relaxed_in": "r²SCAN", "starting_structure": "a calculated one from the Materials Project"}, "ground_state": {"method": "r²SCAN", "program": "dft", "energy_above_hull_meV_per_atom": 0, "magnetic_order": "none"}, "notes_on_the_results": {"notes": ["By Löwdin's projections, Sb's p orbital along the axis of Vzz holds 0.48 electrons, and the two across it 0.46 each on average. These counts move charge from anions to cations, so they compare only between sites with like neighbours, and to about 0.03 electron. In our tests an imbalance of under 0.2 electron followed the gradient poorly."]}, "run_times": {"this_property": ["r²SCAN single point with electric field gradients (34 atoms, 98 k-points): 16 s on 16 vCPUs (AMD EPYC).", "r²SCAN single point (34 atoms, 98 k-points): 23 s on 16 vCPUs (AMD EPYC).", "Together these used 10 vCPU-minutes."]}}